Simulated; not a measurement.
{"formula": "BS2", "space_group": "P2_1/c", "property": "point defect", "of": {"defect": "P on S's site", "site": ["S", "4e", 0.3886, 0.7393, 0.7845]}, "method": {"name": "r²SCAN+rVV10 supercell at one k-point, searched from several starting structures in PBEsol, corrected for its size, and set against HSE06's band edges", "program": "VASP 6.6.1, with our DFT code for the band edges and the permittivity, and pydefect 0.10.1 for the correction", "known_error": "Twenty-four acceptors' levels were 0.26 eV from measured ones on average, and mostly too deep; formation energies were 0.5 eV off for Schottky and Frenkel pairs, nearly all in halides, and a like calculation of neutral oxygen vacancies was 0.8 eV off."}, "notes": ["Charges from +1 to −1 were calculated, in a supercell of 72 atoms whose images lie 10.5 Å apart. There, at one mean-value k-point, away from Γ, VASP relaxed twelve defect structures with PBEsol, and then, with r²SCAN+rVV10, the best at each charge that the defect held. A relaxation stops, often at its first step in the second functional, once it is predicted to gain under 4 meV more in the first or 8 meV in the second, and that gain is counted. One that runs out of steps may have up to 50 meV left. The size correction (after Kumagai and Oba) uses a static permittivity of 2.9 to 6.7 by axis. Of three sites it is on the one that is lowest at a charge of −1, by 0.64 and 0.68 eV in PBEsol. Its other charges were started only there, and on another site its levels may differ. Of the four sites that S has, only three were calculated.", "The remaining notes are on the crystal's structure and ground state.", "The gap in r²SCAN+rVV10 is typically 20 to 30% too narrow, by our tests."], "caution": "Some of these results are doubtful; see the notes after them.", "structure": {"cell": {"a": 6.806, "b": 10.544, "c": 7.683, "beta": 117.68}, "sites": [["B", "4e", 0.02, 0.1344, 0.2516], ["B", "4e", 0.1728, 0.6334, 0.7655], ["S", "4e", 0.0832, 0.1977, 0.759], ["S", "4e", 0.2451, 0.5857, 0.2753], ["S", "4e", 0.245, 0.0329, 0.2728], ["S", "4e", 0.3886, 0.7393, 0.7845]], "relaxed_in": "r²SCAN+rVV10", "starting_structure": "a calculated one from the Materials Cloud three-dimensional crystals database, as copied in the data set Massive Atomic Diversity"}, "values": {"host_band_gap_eV": 3.27, "stable_charges": [1, 0, -1], "transition_levels": [{"charges": "+1/0", "above_valence_band_eV": 0.43, "below_conduction_band_eV": 2.84}, {"charges": "0/-1", "above_valence_band_eV": 2.04, "below_conduction_band_eV": 1.22}], "formation_energy_with_fermi_level_at_valence_band_top_eV": {"+1": 0.9, "0": 1.32, "-1": 3.37}, "formation_energy_with_fermi_level_in_mid_gap_eV": 1.32, "growth_for_these_energies": {"favours_the_defect": "most", "chemical_potentials_from_elements_at_0_K_eV": {"P": -0.37, "S": -0.3}, "in_equilibrium_with": ["solid B₂S₃ from Alexandria", "solid BPS₃ from our own calculations"]}, "unpaired_electrons": {"+1": 0, "0": 1, "-1": 0}, "capture_of_a_carrier": {"charge_before": -1, "captures": "hole", "zero_phonon_line_eV": 2.04, "relaxation_energy_eV": 0.16, "mean_phonon_energy_meV": 84, "huang_rhys_factor": 1.9, "classical_barrier_to_nonradiative_capture_eV": 5.61, "emission_peak_if_radiative_eV": 1.88, "emission_width_at_300_K_eV": 0.28}}, "ground_state": {"method": "r²SCAN+rVV10", "program": "our DFT code", "energy_above_hull_meV_per_atom": 0, "magnetic_order": "none"}, "notes_on_the_results": {"notes": ["Aligned by the mean electrostatic potential, HSE06's valence-band top lies 0.38 eV below r²SCAN+rVV10's, and its conduction-band bottom 0.23 eV above r²SCAN+rVV10's, whose gap is 2.65 eV with the supercell's settings. Unless it is said below, a deep level stays put while those edges move, so its depth changes by that edge's shift.", "At a charge of −1, it has 1 B at 1.83 Å and 1 S at 2.11 Å, where S had 1 B at 1.80 Å and 1 S at 2.07 Å. At a charge of 0, with one unpaired electron and 54% of the atoms' spin on one P, it has 1 B at 1.89 Å and 1 S at 2.07 Å, where S had 1 B at 1.80 Å and 1 S at 2.07 Å. At a charge of +1, it has 1 B at 1.94 Å and 1 S at 2.05 Å, where S had 1 B at 1.80 Å and 1 S at 2.07 Å, and lies 1.1 Å off the site.", "At a charge of −1 the defect can capture a hole from the valence-band top, which frees 2.04 eV. The atoms then move, by 1.2 amu^½ Å in mass-weighted distance, and give 0.16 eV to phonons, so the emission peaks at 1.88 eV. Of that relaxation, 0.03 eV is the correction for the cell's size, mostly for the ions' polarisation beyond it. The motion and its forces are only those within the cell. By the forces that set off that motion, the phonons' mean energy is 84 meV, and so the Huang–Rhys factor is 1.9. That makes the band 0.27 eV wide at half its height in the cold, and 0.28 eV at 300 K. The two states' parabolas cross 5.6 eV up, which is the classical barrier to capture without light. Any error in HSE06's gap passes into these energies. Stiff modes rule the phonons' mean energy, so the Huang–Rhys factor is a lower bound. In our tests in GaN, this method's emission peaks were 0.15 to 0.9 eV too low.", "Only the nearest neighbours are listed, so longer bonds may be left out. HSE06 often makes so wide a gap too narrow, by a few tenths of an eV or, in the widest, by over 2 eV, so levels may lie further from one edge or both than is given, and one just inside the true gap may be missed. The edges' error also passes into the formation energies of charged states, and of those with a shallow or localised carrier."]}, "run_times": {"this_property": ["Our DFT code, r²SCAN single point (24 atoms, 24 k-points): 14 s on 4 vCPUs (AMD EPYC).", "Our DFT code, r²SCAN single point (24 atoms, 90 k-points): 12 s on 16 vCPUs (AMD EPYC).", "Our DFT code, r²SCAN single point with band energies, 3 runs (24 atoms, 24 k-points): from 9 s (bands at 43 k-points) to 16 s (bands at 73 k-points) on 16 vCPUs (AMD EPYC), summing to 35 s.", "Our DFT code, HSE06 single point with band energies (24 atoms, 24 k-points, bands at 3 k-points): 82 s on 32 vCPUs (AMD EPYC).", "Our DFT code, r²SCAN single point with band energies (24 atoms, 48 k-points, bands at 4 k-points): 9 s on 16 vCPUs (AMD EPYC).", "Our DFT code, r²SCAN DFPT Γ-point phonons, permittivity and Born charges with their ground state (24 atoms, 32 k-points, further k-points of its own for the field's response): 64 s on 16 vCPUs (AMD EPYC).", "pydefect, finite-size charge corrections, 12 runs: 2 to 4 s each on 4 vCPUs (AMD EPYC), summing to 32 s.", "Its runs, timed or not, include those on the perfect crystal, and any on an element, but not those behind its hull of competing phases."]}}